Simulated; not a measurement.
{"formula": "CaIrSn", "space_group": "P4/nmm", "property": "Mössbauer parameters", "of": {"nucleus": "119Sn"}, "method": {"name": "r²SCAN", "program": "dft", "known_error": "In our tests its isomer shifts missed 27 measured ones by 0.12 mm/s on average, and its splittings were typically a quarter off, and too large for tin(II)."}, "notes": ["The parameters are for atoms at rest. Velocities are for the γ ray of 23.87 keV. The splitting has the sign of eQVzz, for the excited level's tabulated quadrupole moment Q of −132 mb (Stone, IAEA, INDC(NDS)-0833, 2021).", "The isomer shift is against CaSnO₃ or SnO₂, from the density at the nucleus by a straight line that is fitted to the measured shifts of 27 sites. How well it ranks similar crystals hasn't been tested.", "Spin–orbit coupling is left out, which can move the gradients at and beside Ir and Sn. In our tests it moved some heavy elements' by next to nothing, and Bi's in Bi₂Se₃ by over half."], "structure": {"origin_choice": 2, "cell": {"a": 4.421, "c": 7.093}, "sites": [["Ca", "2c", 0.25, 0.25, 0.306], ["Ir", "2a", 0.75, 0.25, 0], ["Sn", "2c", 0.25, 0.25, 0.7849]], "relaxed_in": "r²SCAN", "starting_structure": "a calculated one from the Alexandria database"}, "values": {"sites": {"Sn": {"isomer_shift_mm_per_s": 1.67, "quadrupole_splitting_mm_per_s": 0.3, "Vzz_1e21_V_per_m2": -3.67, "asymmetry": 0, "Vzz_axis": "along c"}}}, "ground_state": {"method": "r²SCAN", "program": "dft", "energy_above_hull_meV_per_atom": 27, "magnetic_order": "none"}, "notes_on_the_results": {"notes": ["By Löwdin's projections, Sn's valence shell holds 1.41 s and 3.07 p electrons, of which the p orbital along the axis of Vzz holds 1.08 electrons, and the two across it 0.99 each on average. These counts move charge from anions to cations, so they compare only between sites with like neighbours, and to about 0.03 electron. In our tests an imbalance of under 0.2 electron followed the gradient poorly. In a few test crystals an s electron was worth about +3.6 mm/s of shift, and a p electron −0.4.", "The remaining notes are on the crystal's structure and ground state.", "Another structure of this formula, one from OQMD in space group Pnma, lies 26 meV per atom below the crystal."]}, "run_times": {"this_property": ["r²SCAN single point with electric field gradients (6 atoms, 2,704 k-points): 10 s on 16 vCPUs (AMD EPYC).", "r²SCAN single point with electric field gradients (6 atoms, 1,400 k-points): 21 s on 4 vCPUs (Intel Xeon).", "r²SCAN single point (6 atoms, 640 k-points): 17 s on 4 vCPUs (Intel Xeon).", "Together these used 5.2 vCPU-minutes."]}}